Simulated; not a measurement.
{"formula": "PdGe", "space_group": "Pnma", "property": "relaxed structure and ground state", "method": {"name": "B3LYP", "program": "dft", "in_general": "The crystal is relaxed with density functional theory in a plane-wave PAW code, using B3LYP, a hybrid functional that was fitted to molecules, with a fifth of exact exchange, with spin. DFT starts from a learned potential's guess (PET-MAD or PET-OMat) where that lies near the starting structure, and from the starting structure too where the guess goes far. A few collinear magnetic orders are tried wherever a moment survives, and the relaxation keeps the starting symmetry unless such an order lowers it. All this is at 0 K, for perfectly ordered crystals, without zero-point energy, spin–orbit coupling, a Hubbard U or long-range dispersion forces. Here r²SCAN relaxes each crystal first and searches its magnetic orders. B3LYP then relaxes it again on a coarser k-mesh, and its energy is corrected to the usual mesh by the change that r²SCAN shows between the two. In HSE06, where we tested it, that leaves an error of about 2 meV per atom in an insulator, and up to 20 in a metal. Where both functionals give a crystal no moments and a gap of over 0.15 eV, and r²SCAN shows that the coarser mesh displaces its structure, that is corrected in the same way."}, "notes": ["B3LYP began from r²SCAN's result, and ran on a coarser k-mesh. Its energy is corrected to the usual mesh by the change that r²SCAN shows between the two, which in a metal leaves it uncertain by 5 to 20 meV per atom."], "structure": {"cell": {"a": 5.897, "b": 3.649, "c": 6.341}, "sites": [["Pd", "4c", -0.0003, 0.25, 0.1936], ["Ge", "4c", 0.1911, 0.25, 0.5806]], "relaxed_in": "B3LYP", "starting_structure": "a measured one from the Crystallography Open Database", "before_relaxation": {"space_group": "Pnma", "cell": {"a": 5.782, "b": 3.481, "c": 6.259}, "sites": [["Pd", "4c", 0.005, 0.25, 0.188], ["Ge", "4c", 0.19, 0.25, 0.575]]}}, "values": {"volume_Å3_per_atom": 17.06, "density_g_per_cm3": 8.72, "formation_energy_eV_per_atom": -0.409, "band_gap_eV": 0.0, "magnetic_order": "none"}, "measured": ["Measured at an unlisted temperature: a = 5.782 Å, b = 3.481 Å and c = 6.259 Å (Zeitschrift für Metallkunde 41, 358, 1950; COD 1541126). The relaxed volume is 8.3% larger. In the measured cell, the relaxed fractional coordinates put every atom within 0.05 Å of its measured place."], "notes_on_the_results": {"notes": ["Relaxed PdGe: space group Pnma, 8 atoms in the primitive cell, 17.06 Å³ per atom, 8.72 g/cm³", "Neighbours: Pd has 6 Ge at 2.52 to 2.70 Å and 4 Pd (2 at 3.03 and 2 at 3.06 Å). Ge has 6 Pd at 2.52 to 2.70 Å. The shortest Ge–Ge distance is 3.07 Å.", "Formation energy: −0.409 eV per atom, from fcc Pd (space group Fm-3m, ferromagnetic in the lowest state that our search found in B3LYP, unlike the real metal) and Ge (space group Fd-3m).", "Magnetism: no moments. No lower state with moments came from a search in r²SCAN, or from a start with high spins in B3LYP.", "r²SCAN had relaxed the crystal to 16.14 Å³ per atom.", "Band gap (B3LYP): none, so it is a metal."]}, "run_times": {"this_calculation": ["r²SCAN single point, 7 runs (8 atoms): from 7 s (108 k-points) to 37 s (672 k-points) on 4 vCPUs, summing to 2.3 min.", "r²SCAN relaxation, 2 runs (8 atoms, 5 steps): 9 s (320 k-points) and 11 s (672 k-points) on 16 vCPUs (AMD EPYC).", "B3LYP single point, 3 runs (8 atoms, 108 k-points): from 51 s to 2.2 min (spin-polarised) on 16 vCPUs, summing to 4.4 min.", "B3LYP relaxation (8 atoms, 108 k-points, 6 steps): 3.9 min on 16 vCPUs (AMD EPYC).", "Together these used 2.5 vCPU-hours."]}}